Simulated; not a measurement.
{"title": "Cl₂ breaking the Si–O back bond of (*O)₂SiF₂, on amorphous SiO₂ with 4.1 F per nm² (after 1 HF), at site 1", "sort": "cleavage of a back bond", "process": "chemical etching, by neutral molecules or atoms in a vacuum, with no ions, light or solvent", "equation": "(*O)₂SiF₂ + Cl₂(g) → (*O)SiClF₂ + *OCl", "notation": "A star marks an atom that is bound to the rest of the solid, a dot a dangling bond, and (g) one molecule or atom in the gas.", "surface": "amorphous SiO₂ with 4.1 F per nm². The surface had already been through (*O)₃SiF + HF(g) → (*O)₂SiF₂ + *OH. Each earlier step gave the lowest such product that a search found, whatever its barrier. The values are those of this slab's site 1 alone, and a glass's other sites can differ widely, even with the same formula.", "molecules": ["Cl₂, chlorine"], "series": [{"series": "A molecule breaks one of a surface atom's bonds (the proton's relay: none; the surface: amorphous SiO₂ with 4.1 F per nm²; the site: 1; the bond: to *O (a back bond); the atom's end groups: F₂; the atom's bonds to the solid: 2; the earlier steps: 1 × HF)", "what_changes": "the etchant", "here": "Cl₂"}, {"series": "A molecule breaks one of a surface atom's bonds (the etchant: Cl₂; the proton's relay: none; the atom's end groups: F₂; the atom's bonds to the solid: 2; the earlier steps: 1 × HF; the kind of bond: one to the solid)", "what_changes": "the surface and its site", "here": "amorphous SiO₂ with 4.1 F per nm²; site 1; (*O)₂SiF₂; bond to *O (a back bond)"}, {"series": "A molecule breaks one of a surface atom's bonds (the etchant: Cl₂; the proton's relay: none; the surface: amorphous SiO₂ with 4.1 F per nm²; the site: 1; the atom's end groups at first: F; the kind of bond: one to the solid; the earlier steps' gas: HF)", "what_changes": "the number of earlier steps on that atom", "here": "1, (*O)₂SiF₂, bond to *O (a back bond)"}], "method": {"slab": "The slab was cut from a glass that the learned potential PET-MAD-S 1.6 quenched from the melt, and that r²SCAN+rVV10 relaxed to zero stress. Its lower part is held, and the cut bonds there are capped with H or OH. That potential chose which silanols to condense, and annealed the top, and r²SCAN+rVV10 then chose among several forms. F took the place of every silanol's OH, and one Si bears two. For this record DFT relaxed all but the 34 held atoms of the slab's 97 (Si₂₉H₇O₅₄F₇), in a periodic cell of 12.05 by 12.04 Å at 91° (1.45 nm²) that is 25 Å high.", "dft": "Plane-wave PAW DFT, with a cutoff of 570 eV (around which the plane waves fade out), the Γ point alone, Gaussian smearing of 0.01 eV and a dipole correction. Each gas is one molecule in a box, at the same cutoff. Structures were converged on r²SCAN+rVV10's own forces, to 0.03 eV/Å unless a doubt says otherwise, by our optimiser, in which a learned potential only chooses the next point. Each energy is then a single point with a search for lower electronic states, magnetic ones included. The values in HSE06-D3(BJ), rev-vdW-DF2, RPBE and ωB97M-V are such single points on r²SCAN+rVV10's structures, and not those methods' own minima or saddles. RPBE has no dispersion term, so can put a state that dispersion binds, as it does a large adsorbed molecule, far too high.", "search": "Paths were searched with the potential PET-MAD (PET-MAD-S 1.6, learned from r²SCAN without spin), with D3(BJ) added. From 2 choices of reacting atoms it relaxed 130 poses with the bonds half made, tried to climb from 19 of them to saddles, and drove the bonds from 10 other starts, and found 12 paths, repeats included. 4 of the lowest paths were then tried in DFT. The record gives one that runs downhill from the gas if there is one, and otherwise the lowest, preferring those without side reactions. Each saddle has a negative curvature in DFT, and was followed down on both sides. A lower path, or another reaction altogether, may exist. Any barrier between the gas and the path's start wasn't searched for in DFT. Beside those counts, a second search from 39 new starts, with another learned potential, offered DFT no further path. Paths that begin after some other reaction were refused. That was so for 1 of the first search's tries, so another reaction may come first. The lowest product was also sought by a second search, from new starts.", "clusters": "A value “on a cluster” is the slab's in ωB97M-V, plus the named method's less ωB97M-V's on H8Cl2F2O3Si3, which is cut from each structure around the reacting atoms, with H on its 7 cut bonds. A gas is its own cluster. Those runs are the DFT code's, all-electron and scalar-relativistic, with the functionals in x2c-TZVPPall with added diffuse functions, and with no counterpoise correction. CCSD(T) is on restricted Hartree–Fock orbitals, with a frozen core and frozen natural orbitals, in x2c-TZVPPall, and MP2 adds the step to x2c-QZVPPall with diffuse functions, without extrapolating. Whatever the cluster leaves out, such as most of a molecule's binding by dispersion, stays the hybrid's. As a test of the cut, the change from r²SCAN+rVV10 to ωB97M-V in the barrier differs by 0.14 eV between cluster and slab, or 4% of that value. The lowest product has a cluster of its own, around its reacting atoms and any other changed bonds, which is cut from the surface before the step too. No test of that cut is given.", "zero_point_terms": "They are harmonic, from the vibrations of 8 atoms at and around the reacting bonds, with all the others held.", "warnings": "The optimiser's points go through the program's interface for dynamics, which can warn of a trajectory's energy whenever the search jumps to an unrelated structure. A real change of electronic state at a given structure shows against its single point, and is then listed as a doubt."}, "known_errors": ["Where 17 saddles from the same search were set against experiments, mostly for small molecules on silicon and metals, r²SCAN+rVV10's energy from the gas was off by 0.38 eV on average (70% of their mean size), and too low in 16. Against seven measured activation energies of eliminations from silanes, halodisilanes and germanes in the gas, r²SCAN+rVV10 with zero-point terms was off by 0.18 eV on average (8%), and missed our mark on the changes between like reactions (0.28 eV off, or about 100% of their mean size). On those molecules ωB97M-V (7%) and CCSD(T) (5%) met our marks. The highest step of one atom's removal didn't predict the measured activation energies of eight whole etches of Si and SiO₂, and missed our mark. Three of those, all by halogens or their atoms, had a stage for which no path to a stable product was found, and the other five were off by 0.8 eV on average (about 80%).", "In a random 44 steps with a whole barrier, a harder search from another seed moved that by a mean 0.04 eV (3%), and lowered no highest saddle by over 0.05 eV, but in two it found only a barrier 0.3 or 0.5 eV (5 or 48%) higher. Of eight with a partial or stray path, it lowered one by 1.05 eV (75% of those barriers' mean). Of 11 with no barrier, it gave a saddle in one. ", "Energies are electronic ones, extrapolated to no smearing, with no zero-point, thermal or entropy terms and no spin–orbit coupling. They hold for this slab and coverage, and the slab's size wasn't varied for this case.", "A surface that earlier steps prepared may not be in its lowest form. "], "doubts": ["In this step both of the molecule's halves form new bonds. A step in which one atom is taken and the rest escapes as a radical wasn't searched, and may be easier."], "reacting_bonds": {"mechanism_searched": "The reacting Si atom gains Cl, and the O atom from which it parts gains Cl.", "site_and_mechanism": "directly", "bonds_to_form": ["Si74–Cl98", "O77–Cl99"], "bonds_to_break": ["Cl98–Cl99", "Si74–O77"]}, "outcome": "One saddle was found on the path.", "values": [{"quantity": "barrier", "definition": "The energy of the saddle less that of the adsorbed complex. The path itself starts 0.06 eV above the latter, and no barrier between those two was calculated.", "eV": {"r²SCAN+rVV10": 3.15, "CCSD(T) on a cluster": 3.78, "HSE06-D3(BJ)": 3.6, "rev-vdW-DF2": 3.01, "RPBE": 3.56, "ωB97M-V": 3.61}, "agreement": "The slab's 4 methods with dispersion span 0.60 eV, or 19% of r²SCAN+rVV10's value.", "zero_point_term_to_add_eV": {"r²SCAN+rVV10": -0.02}}, {"quantity": "saddle's energy from the gas", "definition": "The energy of the saddle less that of the reactants apart. It's negative where the saddle lies below the gas's level.", "eV": {"r²SCAN+rVV10": 2.84, "CCSD(T) on a cluster": 3.49, "HSE06-D3(BJ)": 3.29, "rev-vdW-DF2": 2.76, "RPBE": 3.82, "ωB97M-V": 3.31}, "agreement": "The slab's 4 methods with dispersion agree on the sign, and span 0.55 eV, or 19% of r²SCAN+rVV10's value. RPBE, without dispersion, has the same sign as r²SCAN+rVV10.", "zero_point_term_to_add_eV": {"r²SCAN+rVV10": 0.0}}, {"quantity": "reverse barrier", "definition": "The energy of the saddle less that of the path's end.", "eV": {"r²SCAN+rVV10": 1.62, "CCSD(T) on a cluster": 2.13, "HSE06-D3(BJ)": 1.95, "rev-vdW-DF2": 1.45, "RPBE": 1.69, "ωB97M-V": 2.05}, "agreement": "The slab's 4 methods with dispersion span 0.60 eV, or 37% of r²SCAN+rVV10's value.", "zero_point_term_to_add_eV": {"r²SCAN+rVV10": -0.01}}, {"quantity": "largest rise", "definition": "Each method's own largest rise from one state to a later one, between the reactants and the products, among the states that it calculated. In r²SCAN+rVV10 it's from the adsorbed complex to the saddle.", "eV": {"r²SCAN+rVV10": 3.15, "CCSD(T) on a cluster": 3.78, "HSE06-D3(BJ)": 3.6, "rev-vdW-DF2": 3.01, "RPBE": 3.82, "ωB97M-V": 3.61}, "agreement": "The slab's 4 methods with dispersion span 0.60 eV, or 19% of r²SCAN+rVV10's value.", "zero_point_term_to_add_eV": {"r²SCAN+rVV10": -0.02}}, {"quantity": "adsorption energy", "definition": "The energy of the adsorbed complex less that of the reactants apart. It's negative where the gas binds, before it reacts. Only places near the reacting sites were searched.", "eV": {"r²SCAN+rVV10": -0.32, "CCSD(T) on a cluster": -0.29, "HSE06-D3(BJ)": -0.31, "rev-vdW-DF2": -0.24, "RPBE": 0.25, "ωB97M-V": -0.3}, "agreement": "The slab's 4 methods with dispersion agree on the sign, and span 0.08 eV, or 25% of r²SCAN+rVV10's value. RPBE, without dispersion, has the opposite sign to r²SCAN+rVV10.", "zero_point_term_to_add_eV": {"r²SCAN+rVV10": 0.02}}, {"quantity": "reaction energy", "definition": "The energy of the path's end less that of the reactants apart. It's negative where the step releases energy. The product is the minimum in which this path ends, and may not be the lowest.", "eV": {"r²SCAN+rVV10": 1.22, "CCSD(T) on a cluster": 1.37, "HSE06-D3(BJ)": 1.34, "rev-vdW-DF2": 1.31, "RPBE": 2.13, "ωB97M-V": 1.26}, "agreement": "The slab's 4 methods with dispersion agree on the sign, and span 0.12 eV, or 10% of r²SCAN+rVV10's value. RPBE, without dispersion, has the same sign as r²SCAN+rVV10.", "zero_point_term_to_add_eV": {"r²SCAN+rVV10": 0.01}}, {"quantity": "reaction energy to the lowest product found", "definition": "The same equation's energy, to the lowest product of a separate search over sites and conformers, which a learned potential proposed and DFT relaxed. No path to that product was calculated. This case's series take this value. Its route or site: directly. In it O63 is bonded to Si48 and Cl99; Si74 is bonded to F94, F96, O77 and Cl98; Cl98 is bonded to Si74; Cl99 is bonded to O63.", "eV": {"r²SCAN+rVV10": 0.95, "CCSD(T) on a cluster": 1.05, "HSE06-D3(BJ)": 1.06, "rev-vdW-DF2": 0.99, "RPBE": 1.42, "ωB97M-V": 0.98}, "agreement": "The slab's 4 methods with dispersion agree on the sign, and span 0.11 eV, or 12% of r²SCAN+rVV10's value. RPBE, without dispersion, has the same sign as r²SCAN+rVV10."}], "rate_constants": {"about": "log₁₀ of rates in s⁻¹ over one saddle at one site, by harmonic transition-state theory. Each takes its method's energies, and r²SCAN+rVV10's quantum vibrations of the atoms that the zero-point terms cover, with those under 50 cm⁻¹ raised to that. The spread is that of the methods with dispersion. It isn't the whole error, since tunnelling, other paths, anharmonic motion and the other atoms' entropy are left out. None is given where a barrier is too low for the theory, or from a molecule that the method binds by under 3kT. They haven't been checked against measurements, and aren't rates of growth or etching.", "tables": [{"of": "From the gas over the saddle. It's for a free site and an ideal gas at 1 Torr, and holds while adsorbed molecules mostly desorb again. None is given where they would mostly fill the site.", "rates": [{"celsius": 25, "log10_per_second": {"r²SCAN+rVV10": -47.2, "CCSD(T) on a cluster": -58.2, "HSE06-D3(BJ)": -54.8, "rev-vdW-DF2": -45.9, "RPBE": -63.7, "ωB97M-V": -55.2}, "spread_in_decades": 12.3}, {"celsius": 250, "log10_per_second": {"r²SCAN+rVV10": -26.4, "CCSD(T) on a cluster": -32.7, "HSE06-D3(BJ)": -30.7, "rev-vdW-DF2": -25.7, "RPBE": -35.8, "ωB97M-V": -31.0}, "spread_in_decades": 7.0}, {"celsius": 600, "log10_per_second": {"r²SCAN+rVV10": -15.2, "CCSD(T) on a cluster": -19.0, "HSE06-D3(BJ)": -17.8, "rev-vdW-DF2": -14.8, "RPBE": -20.8, "ωB97M-V": -17.9}, "spread_in_decades": 4.2}]}, {"of": "From the adsorbed complex over the saddle. The molecule can desorb instead, so this doesn't rank gases by how readily they react.", "rates": [{"celsius": 25, "log10_per_second": {"r²SCAN+rVV10": -41.9, "CCSD(T) on a cluster": -52.5, "HSE06-D3(BJ)": -49.4, "rev-vdW-DF2": -39.5, "RPBE": null, "ωB97M-V": -49.7}, "spread_in_decades": 13.0}, {"celsius": 250, "log10_per_second": {"r²SCAN+rVV10": -19.3, "CCSD(T) on a cluster": -25.3, "HSE06-D3(BJ)": -23.5, "rev-vdW-DF2": -17.8, "RPBE": null, "ωB97M-V": -23.7}, "spread_in_decades": 7.5}, {"celsius": 600, "log10_per_second": {"r²SCAN+rVV10": -7.2, "CCSD(T) on a cluster": -10.8, "HSE06-D3(BJ)": -9.7, "rev-vdW-DF2": null, "RPBE": null, "ωB97M-V": -9.8}}]}, {"of": "Backwards from the path's end over the saddle.", "rates": [{"celsius": 25, "log10_per_second": {"r²SCAN+rVV10": -15.7, "CCSD(T) on a cluster": -24.3, "HSE06-D3(BJ)": -21.2, "rev-vdW-DF2": -12.8, "RPBE": -16.9, "ωB97M-V": -23.0}, "spread_in_decades": 11.5}, {"celsius": 250, "log10_per_second": {"r²SCAN+rVV10": -4.1, "CCSD(T) on a cluster": -9.0, "HSE06-D3(BJ)": -7.2, "rev-vdW-DF2": -2.4, "RPBE": -4.7, "ωB97M-V": -8.2}, "spread_in_decades": 6.6}, {"celsius": 600, "log10_per_second": {"r²SCAN+rVV10": 2.1, "CCSD(T) on a cluster": -0.8, "HSE06-D3(BJ)": 0.3, "rev-vdW-DF2": 3.1, "RPBE": 1.7, "ωB97M-V": -0.3}, "spread_in_decades": 3.9}]}]}, "states": {"about": "All of these are r²SCAN+rVV10's, unless a key names another method. An atom's number is its place in the cell, and a bonded neighbour is any atom within about 1.3 times the sum of the covalent radii, which at a saddle can be a mere contact. Energies count from the surface before the step, with any arriving gas far away. An imaginary wavenumber is from DFT's curvature along a direction that the optimiser's model gave, so its size is a lower limit. A slab's gap and edges are those of the whole thin slab at its k-points, surface states and underside included, so they aren't the material's own. Where a molecule has no bound empty level, its LUMO is a state of its box. The dipole is the whole cell's, and is positive where its positive end is on top.", "in_order": [{"state": "the surface before the step", "is": "a minimum", "lengths_Å": {"Si74–O77": 1.6}, "bonded_neighbours_Å": {"Si74": "F96 1.56, F94 1.57, O77 1.60, O63 1.60", "O77": "Si69 1.60, Si74 1.60"}, "bader_charges_e": {"Si74": 3.38, "O77": -1.68}, "gap_eV": {"r²SCAN+rVV10": 6.53, "HSE06-D3(BJ)": 7.69}, "band_edges_from_the_vacuum_eV": {"r²SCAN+rVV10": {"highest_filled": -8.85, "lowest_empty": -2.32}, "HSE06-D3(BJ)": {"highest_filled": -9.82, "lowest_empty": -2.13}}, "dipole_e_Å": -0.87, "angles_deg": {"Si74–O77–Si69": 156}}, {"state": "the arriving gas", "is": "a molecule of Cl₂", "lengths_Å": {"Cl98–Cl99": 1.99}, "bonded_neighbours_Å": {"Cl98": "Cl99 1.99", "Cl99": "Cl98 1.99"}, "bader_charges_e": {"Cl98": 0.0, "Cl99": 0.0}, "homo_lumo_gap_eV": {"r²SCAN+rVV10": 3.47, "HSE06-D3(BJ)": 4.75}}, {"state": "the adsorbed complex", "is": "a minimum off the path, the lowest that was found with the gas whole, which may lie at another site", "energy_eV": -0.32, "lengths_Å": {"Cl98–Cl99": 1.99, "Cl98–F91": 2.74, "Cl99–F95": 3.23}, "bonded_neighbours_Å": {"F91": "Si71 1.59", "F95": "Si79 1.57", "Cl98": "Cl99 1.99", "Cl99": "Cl98 1.99"}, "bader_charges_e": {"F91": -0.86, "F95": -0.86, "Cl98": 0.03, "Cl99": -0.01, "sum over the atoms from the gas": 0.01}, "gap_eV": {"r²SCAN+rVV10": 3.55, "HSE06-D3(BJ)": 4.86}, "dipole_e_Å": -0.87}, {"state": "the path's start", "is": "a minimum", "energy_eV": -0.25, "lengths_Å": {"Si74–Cl98": 4.78, "O77–Cl99": 4.21, "Cl98–Cl99": 2.0, "Si74–O77": 1.6}}, {"state": "the saddle", "is": "a saddle", "energy_eV": 2.84, "lengths_Å": {"Si74–Cl98": 2.21, "O77–Cl99": 2.22, "Cl98–Cl99": 2.9, "Si74–O77": 1.74}, "angles_deg": {"Cl99–Cl98–Si74": 79, "O77–Si74–Cl98": 85, "Cl98–Cl99–O77": 61, "Si74–O77–Cl99": 112}, "imaginary_wavenumber_per_cm": 257, "bonded_neighbours_Å": {"Si74": "F96 1.59, F94 1.67, O63 1.65, O77 1.74, Cl98 2.21", "O77": "Si69 1.64, Si74 1.74", "Cl98": "Si74 2.21", "Cl99": "O78 2.02"}, "bader_charges_e": {"Si74": 3.33, "O77": -1.49, "Cl98": -0.63, "Cl99": 0.21, "sum over the atoms from the gas": -0.42}, "gap_eV": {"r²SCAN+rVV10": 1.26, "HSE06-D3(BJ)": 2.14}, "dipole_e_Å": -0.56, "other_bonds_since_the_reactants": "O78–Cl99 formed"}, {"state": "the path's end", "is": "a minimum", "energy_eV": 1.22, "lengths_Å": {"Si74–Cl98": 2.0, "O77–Cl99": 1.7, "Cl98–Cl99": 3.76, "Si74–O77": 3.07}, "bonded_neighbours_Å": {"Si74": "F96 1.57, F94 1.58, O63 1.60, Cl98 2.00", "O77": "Si69 1.64, Cl99 1.70", "Cl98": "Si74 2.00", "Cl99": "O77 1.70"}, "bader_charges_e": {"Si74": 3.31, "O77": -1.11, "Cl98": -0.76, "Cl99": 0.25, "sum over the atoms from the gas": -0.51}, "gap_eV": {"r²SCAN+rVV10": 4.25, "HSE06-D3(BJ)": 5.72}, "dipole_e_Å": -0.6}]}, "structures": {"about": "Positions in Å of the reacting groups and the atoms that hold them, with the vacuum along +z. The minima and saddles are r²SCAN+rVV10's. The slab is periodic in its plane, so two bonded atoms may be printed a cell apart.", "the path's start": "O63 6.74 3.21 13.18; Si69 6.01 -0.40 14.29; Si74 5.70 2.73 14.31; O77 5.87 1.16 14.61; O78 9.72 0.32 15.80; F94 4.24 3.00 13.80; F96 5.93 3.54 15.61; Cl98 8.26 4.12 18.10; Cl99 8.91 2.44 17.23", "the saddle": "O63 6.71 3.19 13.24; Si69 6.11 -0.63 14.32; Si74 5.58 2.44 14.17; O77 6.23 0.94 14.77; O78 10.18 0.61 15.88; F94 4.88 1.56 12.94; F96 4.21 3.21 14.43; Cl98 6.30 3.27 16.09; Cl99 8.27 1.20 15.60", "the path's end": "O63 6.74 3.26 13.20; Si69 6.16 -0.75 14.36; Si74 5.23 3.38 13.74; O77 6.35 0.78 14.93; O78 10.45 0.62 15.97; F94 4.44 2.10 13.27; F96 4.56 4.62 13.06; Cl98 5.12 3.62 15.72; Cl99 7.93 1.13 15.45"}, "notes_on_the_results": {"doubts": ["This is one patch of 1.5 nm² of one glass, whose sites differ from each other and from other patches'. It has strained small rings, and hollows about 5 Å deep. Its highest filled level lies at its back."]}, "run_times": ["search for the lowest product with the learned potential PET-MAD and D3(BJ), 3 runs (97 to 99 atoms): 362 to 620 s each on 16 vCPUs (AMD EPYC).", "r²SCAN+rVV10 relaxation, with the learned potential PET-MAD choosing the steps, 13 runs (95 to 99 atoms): 36 to 178 s each on 16 vCPUs (AMD EPYC, Intel Xeon).", "r²SCAN+rVV10 single point, with a search for lower electronic states, 16 runs (95 to 99 atoms): 46 to 114 s each on 16 vCPUs (AMD EPYC, AMD EPYC 9755, Intel Xeon).", "r²SCAN+rVV10 relaxation of a molecule in the DFT code, with the learned potential PET-MAD choosing the steps, 2 runs (2 atoms): 11 to 18 s each on 8 vCPUs (AMD EPYC).", "r²SCAN+rVV10 single point of a molecule in the DFT code, with a search for lower electronic states, 2 runs (2 atoms): 17 to 18 s each on 8 vCPUs (AMD EPYC).", "relaxations with the learned potential PET-MAD and D3(BJ) (97 atoms): 378 s on 8 vCPUs (AMD EPYC).", "search for the step's paths with the learned potential PET-MAD and D3(BJ) (99 atoms): 2,531 s on 16 vCPUs (Intel Xeon).", "starts for a second search with the learned potential PET-MAD and D3(BJ) (99 atoms): 519 s on 8 vCPUs (AMD EPYC).", "searches for saddles and their ends with a learned potential, and not DFT (99 atoms): 138 s on one shared H100.", "r²SCAN+rVV10 search for saddles and their ends in the DFT code, with the learned potential PET-MAD choosing the steps (99 atoms): 1,247 s on 16 vCPUs (AMD EPYC).", "first guesses at the step's saddles with the learned potential PET-MAD and D3(BJ) (99 atoms): 358 s on 16 vCPUs (AMD EPYC).", "relaxations with a learned potential, and not DFT (99 atoms): 34 s on one shared H100.", "checks of the proposed structures with the learned potential PET-MAD and D3(BJ) (99 atoms): 19 s on 8 vCPUs (Intel Xeon).", "rev-vdW-DF2 single point, with a search for lower electronic states, 2 runs (97 to 99 atoms): 32 to 65 s each on 16 vCPUs (AMD EPYC).", "RPBE single point, with a search for lower electronic states, 2 runs (97 to 99 atoms): 32 to 35 s each on 16 vCPUs (Intel Xeon).", "HSE06-D3(BJ) single point, with a search for lower electronic states, 2 runs (97 to 99 atoms): 339 to 470 s each on 16 vCPUs (Intel Xeon).", "ωB97M-V single point, with a search for lower electronic states, 2 runs (97 to 99 atoms): 783 to 1,082 s each on 16 vCPUs (Intel Xeon).", "rev-vdW-DF2 single point of a molecule in the DFT code, with a search for lower electronic states (2 atoms): 14 s on 8 vCPUs (AMD EPYC).", "RPBE single point of a molecule in the DFT code, with a search for lower electronic states (2 atoms): 6 s on 8 vCPUs (AMD EPYC).", "HSE06-D3(BJ) single point of a molecule in the DFT code, with a search for lower electronic states (2 atoms): 15 s on 8 vCPUs (AMD EPYC).", "ωB97M-V single point of a molecule in the DFT code, with a search for lower electronic states (2 atoms): 20 s on 8 vCPUs (AMD EPYC).", "rev-vdW-DF2 single points on 3 structures in the DFT code, with a search for lower electronic states (99 atoms): 223 s on 16 vCPUs (Intel Xeon).", "RPBE single points on 3 structures in the DFT code, with a search for lower electronic states (99 atoms): 171 s on 16 vCPUs (Intel Xeon).", "HSE06-D3(BJ) single points on 3 structures in the DFT code, with a search for lower electronic states (99 atoms): 703 s on 16 vCPUs (AMD EPYC).", "ωB97M-V single points on 3 structures in the DFT code, with a search for lower electronic states (99 atoms): 2,282 s on 16 vCPUs (Intel Xeon).", "r²SCAN+rVV10 force constants by finite differences in the DFT code, 4 runs (97 to 99 atoms): 397 to 826 s each on 16 vCPUs (AMD EPYC, Intel Xeon).", "r²SCAN+rVV10 force constants by finite differences in the DFT code (2 atoms): 26 s on 8 vCPUs (AMD EPYC).", "single points of a molecule or a capped cluster in HSE06-D3(BJ), ωB97M-V, r²SCAN+rVV10, in a triple-zeta basis, in the DFT code, 7 runs (2 to 18 atoms): 4 to 20 s each on 8 vCPUs (AMD EPYC, AMD EPYC 9755).", "CCSD(T) of a molecule or a capped cluster in a triple-zeta basis, with MP2 in a quadruple-zeta one, in the DFT code, 3 runs (10 to 16 atoms): 45 to 72 s each on 16 vCPUs (AMD EPYC 9755, Intel Xeon).", "CCSD(T) of a molecule or a capped cluster in a triple-zeta basis, with MP2 in a quadruple-zeta one, in the DFT code (2 atoms): 7 s on 8 vCPUs (AMD EPYC).", "CCSD(T) of a molecule or a capped cluster in a triple-zeta basis, with MP2 in a quadruple-zeta one, in the DFT code, 3 runs (18 atoms): 30 to 104 s each on 32 vCPUs (AMD EPYC, Intel Xeon)."]}